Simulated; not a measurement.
{"formula": "V6CoAs", "space_group": "Pm-3", "property": "magnetic moments under pressure", "method": {"name": "r²SCAN, from cells of slightly less and more volume with the shape and atoms relaxed, at 0 K", "program": "dft", "known_error": "In our tests of r²SCAN on three strongly magnetic metals, the net moment's fall with pressure was within 12% of the measured one in two of them, but three times too small in YFe₂, and in 29 crystals whose d ln m/d ln V was 1 or more, another meta-GGA found no magnetic order in half, and typically differed by a factor of two in the rest."}, "notes": ["The remaining notes are on the crystal's structure and ground state.", "r²SCAN puts the magnetic metals Cr, Fe and Co too low in energy beside many of their compounds, so one that has been made can seem unstable, most of all where that element is among its competing phases.", "r²SCAN can give a metal moments that are too large, or that the real one lacks, and can choose the wrong order."], "caution": "The crystal's structure or ground state is in some doubt; see the notes after the results.", "structure": {"cell": {"a": 4.677}, "sites": [["V", "6f", 0.2443, 0, 0.5], ["Co", "1a", 0, 0, 0], ["As", "1b", 0.5, 0.5, 0.5]], "relaxed_in": "r²SCAN", "starting_structure": "a calculated one from the Open Quantum Materials Database"}, "values": {"log_moment_slope_with_log_volume": 1.75, "hydrostatic_bulk_modulus_GPa": 204}, "ground_state": {"method": "r²SCAN", "program": "dft", "energy_above_hull_meV_per_atom": 62, "magnetic_order": "ferromagnetic", "kind_of_order_is_decided_in_this_method": false}, "notes_on_the_results": {"notes": ["With 2% less and more volume (steps of 0.02 in ln V), and the shape and atoms relaxed, in the same magnetic order, the pressure changes by +4.25 and −3.90 GPa, which is a bulk modulus of 204 GPa.", "The integral of the spin density's size, which is 0.31 μB per atom, changes by −3.31% when squeezed and by +3.68% when stretched, so d ln m/d ln V is 1.75. The net moment changes by −0.056 and +0.063 μB per formula unit.", "The remaining notes are on the crystal's structure and ground state.", "The magnetic order is undecided, since the lowest states are too close to rank with confidence."]}, "run_times": {"this_property": ["r²SCAN relaxation in a fixed cell, 3 runs (8 atoms, 864 k-points, spin-polarised): from 5 s (1 step) to 21 s (3 steps) on 16 vCPUs, summing to 37 s."]}}